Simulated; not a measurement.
{"series": "The Ta adatom on Al3Ta (D022)", "what_changes": "the face", "about": "These values are gathered from the members' own records, and the series may have further members that aren't given here. A pair of members is compared in the methods that have both. The methods disagree on it if two put it in opposite orders, each by more than any stated margin, and it's otherwise too close to tell if one is within that margin. Signs are counted likewise. A percentage is null where the mean size is within the margin. Agreement between methods doesn't show that they're right.", "quantities": [{"quantity": "its migration barrier in the easiest direction, in eV", "methods_and_checks": ["Plane-wave DFT, on the structures of each member's meta-GGA, which began from a learned potential's search. PBEsol and RPBE are single points. A migration barrier is the highest saddle of the lowest route found on which the defect advances without end, over the lowest form that has the same atoms, which needn't lie on that route. The faces are bare and relaxed, and are ideal cuts unless a note says otherwise. A plane's energy here is the mean of an ideal cut's two sides, so a single face of another plane can be lower. This method missed its lab check. The main method differed from 11 measured barriers of a metal's own adatom, on faces of Al, Cu, Ir, Rh and W, by 22% on average (9 too high), and gave no value for 1 more. Our limit for passing is 20%. Vacancies, formation energies and compounds' faces are unchecked."], "members": [{"member": "(001)"}, {"member": "(101)", "note": "Its cell has 88 sites. In r²SCAN the Ta adatom on (101) rests at 0 K as Ta on Al's site and Al adatom, which is 0.95 eV lower, and its barrier counts from there. In r²SCAN the Al adatom on (101) forms for under 0.15 eV, so in equilibrium this face wouldn't stay as it was cut.", "r²SCAN": 1.59, "PBEsol": 1.52, "RPBE": 1.35}, {"member": "(112)", "note": "Its cell has 80 sites. In r²SCAN the Ta adatom on (112) rests at 0 K as Ta on Al's site and Al adatom, which is 1.57 eV lower, and its barrier counts from there. From the route's own lowest form its barrier is 0.45 eV in r²SCAN. The search found other magnetic states, lower by up to 0.14 eV in r²SCAN. Their energies are used, but their structures weren't relaxed again. r²SCAN tends to overstate metals' magnetism.", "r²SCAN": 2.09, "PBEsol": 2.13, "RPBE": 1.97}]}, {"quantity": "its activation energy in the easiest direction, with its effective formation from the bulk at the exact composition, in eV", "methods_and_checks": ["Plane-wave DFT, on the structures of each member's meta-GGA, which began from a learned potential's search. PBEsol and RPBE are single points. A migration barrier is the highest saddle of the lowest route found on which the defect advances without end, over the lowest form that has the same atoms, which needn't lie on that route. The faces are bare and relaxed, and are ideal cuts unless a note says otherwise. A plane's energy here is the mean of an ideal cut's two sides, so a single face of another plane can be lower. This method missed its lab check. The main method differed from 11 measured barriers of a metal's own adatom, on faces of Al, Cu, Ir, Rh and W, by 22% on average (9 too high), and gave no value for 1 more. Our limit for passing is 20%. Vacancies, formation energies and compounds' faces are unchecked."], "members": [{"member": "(001)"}, {"member": "(101)", "note": "Its cell has 88 sites. In r²SCAN the Ta adatom on (101) rests at 0 K as Ta on Al's site and Al adatom, which is 0.95 eV lower, and its barrier counts from there. In r²SCAN the Al adatom on (101) forms for under 0.15 eV, so in equilibrium this face wouldn't stay as it was cut.", "r²SCAN": 1.77, "PBEsol": 1.77, "RPBE": 1.5}, {"member": "(112)", "note": "Its cell has 80 sites. In r²SCAN the Ta adatom on (112) rests at 0 K as Ta on Al's site and Al adatom, which is 1.57 eV lower, and its barrier counts from there. From the route's own lowest form its barrier is 0.45 eV in r²SCAN. The search found other magnetic states, lower by up to 0.14 eV in r²SCAN. Their energies are used, but their structures weren't relaxed again. r²SCAN tends to overstate metals' magnetism.", "r²SCAN": 3.95, "PBEsol": 3.84, "RPBE": 3.49}]}]}